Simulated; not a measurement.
{"formula": "Ni2PtSb", "space_group": "P4/mmm", "property": "plasma frequency and Fermi velocity", "method": {"name": "r²SCAN", "program": "The DFT code and BoltzTraP2 26.3.1", "known_error": "In our tests on 28 metals, its plasma frequencies missed the measured ones by 13% in the median and were mostly too high, most of all in the magnets Fe and FeSn, at 1.7 and 2.6 times the measured."}, "notes": ["BoltzTraP2 interpolated the bands from 280 irreducible k-points. The sums over the Fermi surface are at 300 K, without spin–orbit coupling. The plasma frequency is Drude's, unscreened. All electrons are taken to have one mean free path λ, which isn't calculated. Correlations that make electrons heavier are left out.", "These are the figures of the magnetic order that is given, and can change much with that order."], "caution": "The crystal's structure or ground state is in some doubt; see the notes after the results.", "values": {"plasma_frequency_eV": 4.08, "rms_fermi_velocity_1e5_m_per_s": 4.41, "resistivity_times_mean_free_path_1e-16_ohm_m2": 13.9, "lowest_plasma_frequency_eV": 2.29, "highest_plasma_frequency_eV": 4.73, "resistivity_times_mean_free_path_along_best_axis_1e-16_ohm_m2": 10.6, "resistivity_times_mean_free_path_along_worst_axis_1e-16_ohm_m2": 36.7}, "structure": {"cell": {"a": 3.92, "c": 3.64}, "sites": [["Ni", "2e", 0, 0.5, 0.5], ["Pt", "1a", 0, 0, 0], ["Sb", "1c", 0.5, 0.5, 0]], "relaxed_in": "r²SCAN", "starting_structure": "a calculated one from the Alexandria database"}, "ground_state": {"method": "r²SCAN", "program": "dft", "energy_above_hull_meV_per_atom": 101, "magnetic_order": "antiferromagnetic", "kind_of_order_is_decided_in_this_method": false}, "notes_on_the_results": {"notes": ["The plasma frequency is 4.73 eV in the ab plane and 2.29 along c, with a root mean square of 4.08. On their own k-mesh, these sums have 0.46 states per eV and atom at the Fermi level.", "The resistivity times λ is 10.6 × 10⁻¹⁶ Ω m² in the ab plane and 36.7 along c, with a harmonic mean of 13.9.", "The remaining notes are on the crystal's structure and ground state.", "The magnetic order is undecided, since the lowest states are too close to rank with confidence. Only some starts reach its moments, and DFT often gives such a metal moments that the real one lacks, so this one's may not be real."]}, "run_times": {"this_property": ["r²SCAN single point with band energies, 3 runs (8 atoms, 2,025 k-points, spin-polarised): from 30 s (bands at 320 k-points) to 37 s (bands at 280 k-points) on 16 vCPUs (AMD EPYC), summing to 98 s.", "BoltzTraP2, band interpolation and Boltzmann transport, 2 runs (8 atoms, 12 bands): 7 s (125 irreducible k-points) and 9 s (280 irreducible k-points) on 4 vCPUs (AMD EPYC).", "Together these used 27 vCPU-minutes."]}}